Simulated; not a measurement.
{"formula": "Mg2SiO4", "space_group": "Pnma", "property": "surface energy and band edges", "of": {"face": "(1 0 0)", "termination": "Mg, with 2 O at 0.61 Å beneath it as cut"}, "method": {"name": "r²SCAN on a slab, with HSE06 for the band edges that are marked so", "program": "our DFT code", "known_error": "In our tests on ten faces, ionisation energies were on average 0.4 eV off in HSE06 and 0.8 in r²SCAN, and up to 1.1 and 1.7 too low (MgO), and seven faces' affinities 0.3 and 0.4 eV off on average, and up to 0.9 and 1.2; the surface energy is untested."}, "notes": ["The band edges are the crystal's own, and leave out the face's states in the gap.", "The cut breaks 21.1 Mg–O (2.17 to 2.21 Å) bonds per nm², for the two new faces together.", "The slab is bare and stoichiometric. A learned potential (PET-OMat) chose its cut and starting positions, from which r²SCAN relaxed it, with its middle held. A reconstruction may have been missed.", "The remaining notes are on the crystal's structure and ground state.", "The gap in r²SCAN is typically 20 to 30% too narrow, by our tests."], "caution": "The crystal's structure or ground state is in some doubt; see the notes after the results.", "values": {"surface_energy_J_per_m2": 1.21, "ionisation_energy_eV": 5.88, "electron_affinity_eV": 0.22, "ionisation_energy_hse06_eV": 6.67, "electron_affinity_hse06_eV": -0.03, "gap_at_face_eV": 4.64, "filled_surface_states_above_valence_top_eV": 0.12, "empty_surface_states_below_conduction_bottom_eV": 0.89, "tensile_surface_stress_averaged_over_directions_N_per_m": -2.0, "outer_atoms_move_out_from_slab_middle_A": {"Mg": -0.4}}, "structure": {"cell": {"a": 10.183, "b": 5.974, "c": 4.752}, "sites": [["Mg", "4a", 0, 0, 0], ["Mg", "4c", 0.2233, 0.25, 0.4911], ["Si", "4c", 0.4062, 0.25, 0.9259], ["O", "4c", 0.0535, 0.25, 0.722], ["O", "4c", 0.4084, 0.25, 0.266], ["O", "8d", 0.163, 0.5326, 0.2765]], "relaxed_in": "r²SCAN", "starting_structure": "a measured one from the Crystallography Open Database", "slab": {"atoms": 56, "thickness_A": 20.4, "surface_cell": {"a": 4.75, "b": 5.97, "gamma": 90.0}}}, "ground_state": {"method": "r²SCAN", "program": "our DFT code", "energy_above_hull_meV_per_atom": 0, "magnetic_order": "none"}, "notes_on_the_results": {"notes": ["The remaining notes are on the crystal's structure and ground state.", "Only estimates put some other structures of this formula higher, so one may still be lower. They rest partly on a stored DFT result in ABINIT's r²SCAN, shifted by a fit to the scale of our DFT code's r²SCAN, and partly on structures that a learned potential relaxed, and DFT didn't."]}, "run_times": {"this_property": ["The learned potential PET-OMat, first guess at the structure, which DFT may not use (28 atoms): 10 s on 4 vCPUs (AMD EPYC).", "The learned potential PET-OMat, screening and relaxations of candidate slabs, 4 runs: from 3.1 min (at most 128 atoms, 1 face) to 12 min (at most 128 atoms, 12 faces) on 16 vCPUs (AMD EPYC), summing to 25 min.", "Our DFT code, r²SCAN relaxation in a fixed cell, 6 runs (cell with vacuum): from 21 s (28 atoms, 12 k-points, 5 steps) to 10 min (84 atoms, 8 k-points, 7 steps) on 16 vCPUs, summing to 25 min.", "Our DFT code, r²SCAN single point, 5 runs (28 atoms): from 14 s (9 k-points, cell with vacuum) to 32 s (20 k-points, cell with vacuum) on 4 vCPUs, summing to 1.9 min.", "Our DFT code, r²SCAN single point, 7 runs (cell with vacuum): from 16 s (56 atoms, 6 k-points) to 94 s (84 atoms, 10 k-points) on 16 vCPUs (AMD EPYC), summing to 5.6 min.", "Our DFT code, r²SCAN single point with band energies, 3 runs (cell with vacuum): from 2.4 min to 3.8 min (both of those: 84 atoms, 10 k-points, bands at 18 k-points) on 16 vCPUs (AMD EPYC), summing to 8.8 min.", "Our DFT code, r²SCAN single point with band energies, 2 runs (28 atoms, bands at 1 k-point): 17 s (16 k-points) and 25 s (30 k-points) on 4 vCPUs (Intel Xeon).", "Our DFT code, HSE06 single point, 4 runs: from 51 s (28 atoms, 9 k-points, cell with vacuum) to 16 min (56 atoms, 6 k-points, cell with vacuum) on 16 vCPUs, summing to 32 min.", "Together these used 26 vCPU-hours.", "These runs were for 3 cuts of its faces together."]}}